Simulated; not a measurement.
{"formula": "CoNi", "space_group": "Pmmn", "property": "electric field gradients and quadrupole couplings", "method": {"name": "r²SCAN", "program": "our DFT code", "known_error": "In our tests on 74 crystals, none a known magnet or with a U, 83 quadrupole couplings lay typically 10% from the measured ones, but small ones can be far off, and in four salts with nearly degenerate d orbitals Fe's Mössbauer splittings were mostly 1.6 to 3 times too large."}, "notes": ["The gradients are for atoms at rest. Vzz is the tensor's principal value of largest size. A coupling is the size of eQVzz/h, for the isotope's tabulated quadrupole moment Q (Stone, IAEA, INDC(NDS)-0833, 2021).", "The gradient at Ni is less sure than the known error says. In our repeats of gradients over 0.3 × 10²¹ V/m² that passed our other checks, our DFT code's and VASP's sizes differed by over a quarter at 17 of 48 sites of Ni and 12 of 44 of Ir, against 4% of all others.", "The gradients are those of the magnetic state, whose order, uneven filling of the orbitals or slight distortion can give a site a gradient or an asymmetry that the structure's symmetry forbids. Where it makes a site's atoms differ, the largest is given. An NQR line leaves out the hyperfine field of that order, which would split it.", "The remaining notes are on the crystal's structure and ground state.", "r²SCAN puts the magnetic metals Cr, Fe and Co too low in energy beside many of their compounds, so one that has been made can seem unstable, most of all where that element is among its competing phases.", "r²SCAN can give a metal moments that are too large, or that the real one lacks, and can choose the wrong order."], "caution": "Some of these results are doubtful; see the notes after them.", "structure": {"origin_choice": 2, "cell": {"a": 2.462, "b": 3.977, "c": 4.325}, "sites": [["Co", "2a", 0.25, 0.25, 0.087], ["Ni", "2b", 0.25, 0.75, 0.4179]], "relaxed_in": "r²SCAN", "starting_structure": "a calculated one from the Alexandria database"}, "values": {"sites": {"Co": {"Vzz_1e21_V_per_m2": 2.39, "asymmetry": 0.08, "Vzz_axis": "along c", "isotope": "59Co", "quadrupole_coupling_size_MHz": 24.3, "highest_NQR_line_MHz": 5.2}, "Ni": {"Vzz_1e21_V_per_m2": -0.48, "asymmetry": 0.27, "isotope": "61Ni", "quadrupole_coupling_size_MHz": 1.87, "highest_NQR_line_MHz": 0.948}}}, "ground_state": {"method": "r²SCAN", "program": "our DFT code", "energy_above_hull_meV_per_atom": 35, "magnetic_order": "ferromagnetic"}, "notes_on_the_results": {"notes": ["By Löwdin's projections, Co's d orbitals hold 7.75 electrons, and dxy + dx²−y² − (dxz + dyz)/2 − dz² is +0.07, with z along the axis of Vzz. These counts move charge from anions to cations, so they compare only between sites with like neighbours, and to about 0.03 electron. A positive imbalance makes Vzz more positive, but uneven p orbitals, which aren't counted, often outweigh it.", "At Ni, a coarser mesh of k-points may change the gradient by up to a quarter, or by 0.04 × 10²¹ V/m² where it is small.", "The remaining notes are on the crystal's structure and ground state.", "The crystal lies 35 meV per atom above another structure of this formula, one from our own calculations in space group Pmma."]}, "run_times": {"this_property": ["Our DFT code, r²SCAN single point with electric field gradients, 2 runs (4 atoms, spin-polarised): 68 s (9,240 k-points) and 2.6 min (23,040 k-points) on 16 vCPUs (Intel Xeon).", "Our DFT code, r²SCAN single point (4 atoms, 4,752 k-points, spin-polarised): 61 s on 16 vCPUs (Intel Xeon).", "Together these used 76 vCPU-minutes."]}}